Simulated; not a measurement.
{"formula": "Gd4Al4O11", "space_group": "P1", "property": "effective masses", "method": {"name": "r²SCAN without spin–orbit coupling or phonons, as the bare bands' conductivity masses, averaged over each edge's carriers at 300 K", "program": "The DFT code and BoltzTraP2 26.3.1", "known_error": "We have no test on magnets or on bands as narrow as its electrons', whose masses depend strongly on the functional, and whose real carriers often hop as small polarons."}, "notes": ["A carrier's mass is the harmonic mean over directions.", "The distance to the next band is the least at one k-point, among the states within 0.1 eV of the edge.", "Spin–orbit coupling on its heavy atoms can change the masses markedly.", "The moments are held in their order, which a real crystal may have lost at 300 K. Another order, even of nearly the same energy, can halve or double a heavy mass.", "Values are capped at 50 mₑ. A heavier mass is only rough, and the interpolation's noise can make it far too light.", "The remaining notes are on the crystal's structure and ground state.", "The gap in r²SCAN is typically 20 to 30% too narrow, by our tests.", "r²SCAN can choose the wrong magnetic order, or give one to a crystal that really has none."], "caution": "Some of these results are doubtful; see the notes after them.", "structure": {"cell": {"a": 5.252, "b": 5.275, "c": 7.44, "alpha": 89.93, "beta": 89.93, "gamma": 89.73}, "sites": [["Gd", "1a", 0, 0, 0], ["Gd", "1a", 0.015, 0.069, 0.5011], ["Gd", "1a", 0.4961, 0.5654, 0.504], ["Gd", "1a", 0.5143, 0.4984, 0.0021], ["Al", "1a", 0.0066, 0.5342, 0.2513], ["Al", "1a", 0.0064, 0.5327, 0.7512], ["Al", "1a", 0.5073, 0.0323, 0.7516], ["Al", "1a", 0.5073, 0.0334, 0.252], ["O", "1a", 0.0799, 0.5454, 0.0004], ["O", "1a", 0.2251, 0.8164, 0.2892], ["O", "1a", 0.2276, 0.8134, 0.7127], ["O", "1a", 0.2897, 0.3172, 0.2912], ["O", "1a", 0.4335, 0.0496, 0.0005], ["O", "1a", 0.5758, 0.0242, 0.5026], ["O", "1a", 0.7264, 0.7527, 0.7901], ["O", "1a", 0.7247, 0.7513, 0.2121], ["O", "1a", 0.7851, 0.2536, 0.7883], ["O", "1a", 0.7903, 0.2501, 0.2127], ["O", "1a", 0.9352, 0.5206, 0.5016]], "relaxed_in": "r²SCAN", "starting_structure": "a calculated one from the Open Quantum Materials Database"}, "values": {"electron_mass_mₑ": "over 50", "electron_masses_by_direction_mₑ": {"at 5° from a": "over 50", "at 5° from the normal to the ac plane": "over 50", "along c": "over 50"}, "electron_density_of_states_mass_mₑ": 28, "effective_density_of_conduction_states_at_300_K_per_cm3": 3.7e+21, "distance_to_the_next_conduction_band_of_its_spin_eV": 0.01, "hole_mass_mₑ": 1.0, "hole_masses_by_direction_mₑ": {"at 11° from [110]": 0.59, "at 11° from [1−10]": 0.79, "along c": "over 50"}, "hole_density_of_states_mass_mₑ": 1.5, "effective_density_of_valence_states_at_300_K_per_cm3": 4.5e+19, "distance_to_the_next_valence_band_of_its_spin_eV": 0.09}, "ground_state": {"method": "r²SCAN", "program": "dft", "energy_above_hull_meV_per_atom": 76, "magnetic_order": "antiferromagnetic", "kind_of_order_is_decided_in_this_method": false}, "notes_on_the_results": {"notes": ["Electrons: 120 mₑ at 5° from a, 140 at 5° from the normal to the ac plane and 3900 along c, with a harmonic mean of 190. Their density-of-states mass, with all bands and valleys, is 27.8 mₑ. At the edge's own wavevector, the next band of its spin lies 0.05 eV higher. Among the states within 0.1 eV of the edge, that vertical distance falls to about 0.01 eV.", "Holes: 0.59 mₑ at 11° from [110], 0.79 at 11° from [1−10] and 830 along c, with a harmonic mean of 1.01. Their density-of-states mass, with all bands and valleys, is 1.48 mₑ. At the edge's own wavevector, the next band of its spin lies 0.12 eV lower. Among the states within 0.1 eV of the edge, that vertical distance falls to about 0.09 eV.", "The gap of these bands, 1.24 eV, is well under HSE06's, 2.22, so their edges may be other states than the real ones, or have other shapes.", "The magnetic cell is twice as large as the crystal's primitive cell. That folds the bands, so the next band can be the same one, brought from another wavevector.", "The remaining notes are on the crystal's structure and ground state.", "The magnetic order is undecided, since the lowest states are too close to rank with confidence."]}, "run_times": {"this_property": ["r²SCAN single point with band energies, 5 runs (38 atoms, 98 k-points, spin-polarised): from 1.9 min (bands at 68 k-points) to 5.7 min (bands at 320 k-points) on 16 vCPUs (AMD EPYC), summing to 20 min.", "BoltzTraP2, band interpolation and Boltzmann transport (38 atoms, 60 bands, 448 irreducible k-points): 19 s on 4 vCPUs (AMD EPYC).", "Together these used 5.5 vCPU-hours."]}}